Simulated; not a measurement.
{"formula": "AuBi2Sb2", "space_group": "C2/m", "property": "plasma frequency and Fermi velocity", "method": {"name": "r²SCAN+rVV10", "program": "The DFT code and BoltzTraP2 26.3.1", "known_error": "In our tests on 28 metals, its plasma frequencies missed the measured ones by 13% in the median and were mostly too high, most of all in the magnets Fe and FeSn, at 1.7 and 2.6 times the measured."}, "notes": ["The sums over the Fermi surface are at 300 K, without spin–orbit coupling. The plasma frequency is Drude's, unscreened. All electrons are taken to have one mean free path λ, which isn't calculated. Correlations that make electrons heavier are left out."], "caution": "Some of these results are doubtful; see the notes after them.", "values": {"plasma_frequency_eV": 7.85, "rms_fermi_velocity_1e5_m_per_s": 11.5, "resistivity_times_mean_free_path_1e-16_ohm_m2": 9.72, "lowest_plasma_frequency_eV": 7.24, "highest_plasma_frequency_eV": 8.46, "resistivity_times_mean_free_path_along_best_axis_1e-16_ohm_m2": 8.49, "resistivity_times_mean_free_path_along_worst_axis_1e-16_ohm_m2": 11.4}, "structure": {"cell": {"a": 12.975, "b": 4.28, "c": 5.213, "beta": 105.15}, "sites": [["Au", "2a", 0, 0, 0], ["Bi", "4i", 0.1903, 0, 0.7932], ["Sb", "4i", 0.4159, 0, 0.6641]], "relaxed_in": "r²SCAN+rVV10", "starting_structure": "a calculated one from the Alexandria database"}, "ground_state": {"method": "r²SCAN+rVV10", "program": "dft", "energy_above_hull_meV_per_atom": 62, "magnetic_order": "none"}, "notes_on_the_results": {"notes": ["The plasma frequency is 8.46 eV at 3° from a, 7.80 at 3° from the normal to the ab plane and 7.24 along b, with a root mean square of 7.85. On their own k-mesh, these sums have 0.50 states per eV and atom at the Fermi level.", "The resistivity times λ is 8.49 × 10⁻¹⁶ Ω m² at 3° from a, 9.68 at 3° from the normal to the ab plane and 11.4 along b, with a harmonic mean of 9.72.", "A check of the slopes at some points suggests that the interpolation makes the plasma frequency about 4% too low.", "The remaining notes are on the crystal's structure and ground state.", "The crystal's relaxation began in space group P-1 with 5 atoms in the primitive cell, and ended within 0.03 Å of the higher symmetry of space group C2/m."]}, "run_times": {"this_property": ["r²SCAN+rVV10 single point with band energies, 16 runs (5 atoms, 360 k-points): from 10 s (bands at 320 k-points) to 34 s (bands at 2,160 k-points) on 16 vCPUs, summing to 5.5 min.", "BoltzTraP2, band interpolation and Boltzmann transport, 3 runs (5 atoms, 5 bands): from 11 s (761 irreducible k-points) to 24 s (2,107 irreducible k-points) on 4 vCPUs (Intel Xeon), summing to 47 s.", "BoltzTraP2, band interpolation and Boltzmann transport, 2 runs (5 atoms, 5 bands): 70 s (5,922 irreducible k-points) and 7.7 min (12,960 irreducible k-points) on 32 vCPUs (Intel Xeon).", "Together these used 6.2 vCPU-hours."]}}